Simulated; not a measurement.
{"formula": "Sc2CoNi", "space_group": "P4/mmm", "property": "relaxed structure and formation energy", "method": {"name": "r²SCAN", "program": "dft", "known_error": "On magnetic metals in our tests, it missed measured formation enthalpies by 0.08 eV per atom and volumes by 2% on average. Its competing phases and elements may have used any of our builds. Put on one zero, their energies agreed within 0.13 meV per atom in nine of ten, but about one magnetic run in fifty ended in another state."}, "notes": ["A learned potential took the relaxation's first steps, and DFT finished it. No distortion of lower symmetry was looked for, except any that an order of spins or orbitals brings, so the crystal may be unstable against one.", "The hull is built from a list of measured and predicted phases of these elements, in the same method. Most of those were relaxed by a learned potential and then loosely by DFT, which in a few left the potential's cell as it was.", "In our tests the cohesive energies of 22 transition metals missed by 0.4 eV per atom on average, and a compound carries its elements' errors in proportion.", "The states at the Fermi level are averaged over about 0.1 eV.", "The formation energy is relative to hcp Sc (ferromagnetic in r²SCAN, unlike the real metal; the moments lower that metal by about 40 meV per Sc atom), ferromagnetic fcc Co (lower in r²SCAN than its usual form) and ferromagnetic fcc Ni.", "r²SCAN puts the magnetic metals Cr, Fe and Co too low in energy beside many of their compounds, so one that has been made can seem unstable, most of all where that element is among its competing phases. In our tests, the formation energies of CoSb, Co₂P, Zr₂Co, HfCo₂, FeGe, FeSi and Cr₃Si lay about 0.1 to 0.2 eV per atom above measured ones, but those of Pt's alloys with Cr or Fe (CrPt₃, FePt, FePt₃ and Fe₃Pt) lay about as far below.", "r²SCAN can give a metal moments that are too large, or that the real one lacks, and can choose the wrong order."], "structure": {"cell": {"a": 4.439, "c": 3.179}, "sites": [["Sc", "2e", 0, 0.5, 0.5], ["Co", "1a", 0, 0, 0], ["Ni", "1c", 0.5, 0.5, 0]], "relaxed_in": "r²SCAN", "before_relaxation": {"source": "a calculated one from the Alexandria database", "space_group": "P4/mmm", "cell": {"a": 4.453, "c": 3.144}, "sites": [["Sc", "2e", 0, 0.5, 0.5], ["Co", "1a", 0, 0, 0], ["Ni", "1c", 0.5, 0.5, 0]]}}, "values": {"formation_energy_eV_per_atom": -0.395, "energy_above_hull_meV_per_atom": 6, "cohesive_energy_eV_per_atom": 4.75, "band_gap_eV": 0.0, "states_at_fermi_level_per_eV_per_atom": 0.4, "unenhanced_sommerfeld_coefficient_mJ_per_K2_per_mol_of_atoms": 0.95, "density_g_per_cm3": 5.5, "volume_Å3_per_atom": 15.66, "magnetic_order": "ferromagnetic", "kind_of_order_is_decided_in_this_method": true, "net_moment_μB_per_formula_unit": 0.77, "dimensions_of_bonding": 3, "is_polar": false, "nearest_neighbours_Å": {"Sc–Co": 2.73, "Sc–Ni": 2.73}, "neighbours": {"Sc": "4 Co at 2.73 Å, 4 Ni at 2.73 Å and 6 Sc (4 at 3.14 and 2 at 3.18 Å)", "Co": "8 Sc at 2.73 Å, 4 Ni at 3.14 Å and 2 Co at 3.18 Å", "Ni": "8 Sc at 2.73 Å, 4 Co at 3.14 Å and 2 Ni at 3.18 Å"}, "lowest_mixture_of_other_formulas": [{"formula": "Sc3Co2Ni", "space_group": "P4/mmm", "share_of_atoms": 0.5, "formation_energy_eV_per_atom": -0.369, "structure_is_from": "Alexandria"}, {"formula": "Sc3CoNi2", "space_group": "P4/mmm", "share_of_atoms": 0.5, "formation_energy_eV_per_atom": -0.419, "structure_is_from": "Alexandria"}], "energy_above_that_mixture_meV_per_atom": -1}, "notes_on_the_results": {"notes": ["The crystal lies 6 meV per atom above another structure of this formula, one from Alexandria in space group P4/mmm too but with its atoms arranged differently. That structure has a formation energy of −0.401 eV per atom and 15.6 Å³ per atom, and is listed with 4 atoms in its primitive cell. On its own mesh of k-points, that structure's gap is zero in r²SCAN."]}, "run_times": {"relaxation_and_ground_state": ["The learned potential PET-OMat, first guess at the structure, which DFT may not use (4 atoms): 7 s on 4 vCPUs (Intel Xeon).", "r²SCAN single point, 14 runs: from 7 s (4 atoms, 686 k-points, light settings) to 30 s (8 atoms, 384 k-points, spin-polarised, light settings) on 4 vCPUs (Intel Xeon), summing to 3.4 min.", "r²SCAN single point, 5 runs (spin-polarised): from 13 s (16 atoms, 200 k-points, light settings) to 30 s (8 atoms, 1,664 k-points) on 16 vCPUs (Intel Xeon), summing to 1.8 min.", "r²SCAN relaxation (4 atoms, 588 k-points, spin-polarised, 5 steps): 23 s on 4 vCPUs (Intel Xeon).", "r²SCAN relaxation, 3 runs (spin-polarised, 4 steps): from 8 s (8 atoms, 300 k-points) to 26 s (8 atoms, 1,664 k-points) on 16 vCPUs, summing to 54 s.", "r²SCAN single point with band energies (4 atoms, 3,328 k-points, bands at 328 k-points, spin-polarised): 18 s on 16 vCPUs (Intel Xeon).", "Together these used 63 vCPU-minutes."]}}